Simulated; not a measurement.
{"layers_of": "F", "formula": "F", "series": "Only the coverage changes.", "face": "Mo(111)", "about": "Part of a network of reactions for the thermal atomic layer deposition of Mo on itself. The slab was cut from the crystal at rev-vdW-DF2's lattice (a = 3.149 Å), and is 9.7 Å thick, with its lowest 50% of atoms held. In rev-vdW-DF2 its surface energy is 8% above that of the lowest face that was tried, (110). In rev-vdW-DF2's tests of this slab with Cl, CO and an adatom, a finer k-mesh than the energies' moved an energy of adsorption by up to 0.03 eV (1.5%), a wider cell (where the site was the same) by 0.010 eV (0.6%), and more held layers by 0.06 eV (3.7%), where the percentages are of those energies' mean size.", "method": "Plane-wave PAW DFT in our DFT code. rev-vdW-DF2 made the structures and vibrations, from starts that learned potentials proposed, and r²SCAN+rVV10, optB88-vdW and RPBE are single points on those structures. optB88-vdW is close kin to rev-vdW-DF2, so their agreement shows little. RPBE has no dispersion, so it binds large fragments too weakly, to the slab and to each other. A star marks what is adsorbed. Energies are electronic, with no zero-point energy unless they say so. PET-MAD ran with D3 dispersion. The slab is Mo84, with its lowest 42 atoms held, in a cell of 1.20 nm² by 25 Å, with a dipole correction. Its k-mesh is 2×2 shifted for structures and 3×3 shifted for energies, which are extrapolated from a Gaussian smearing of 0.2 eV. Each energy had a search for lower electronic states. rev-vdW-DF2's also tested for a magnet, and the other methods have spin only where it found one. Each layer is the lowest that was found with every copy whole and touching the slab, and with no atom of the slab over about 1.8 Å from its site. It has to repeat with the cell, so an order that doesn't fit is missed. Copies may not come within bonding distance, of about 1.25 single bonds, except by metal, Si or B atoms, or as bare P. Nothing here tests a layer against breaking up, or against a compound of the film.", "known_errors": ["Against 9 binding energies of H, O and small molecules on Ru, Rh and Ir, derived from measurements, the mean absolute error was 0.33 eV (29% of the mean size) in rev-vdW-DF2, 0.49 (43%) in r²SCAN+rVV10, 0.33 (29%) in optB88-vdW and 0.29 (25%) in RPBE. In rev-vdW-DF2, all of them were too strong. RPBE's error is mostly that of NH₃ and two alkanes, which it binds too weakly or not at all. In rev-vdW-DF2, 7 differences between them of over 0.2 eV (0.61 on average) were 25% off, and 100% had the right sign. So rev-vdW-DF2 missed our pass mark (0.2 eV and 25%, with differences under 50% off and 85% right in sign). Trends between faces are barely tested. No measured case had a halogen, a precursor or a large ligand, or was on Mo or a compound.", "Against the 7 densest layers seen in vacuum on Ru and Rh, the mean absolute error was 0.10 of a layer (17% of the mean size) in rev-vdW-DF2, 0.14 (23%) in r²SCAN+rVV10, 0.10 (17%) in optB88-vdW and 0.08 (14%) in RPBE. Ours end where one more molecule binds by under 30 kT, partly at assumed temperatures, and Cl's and Br's were 56% and 31% too dense in rev-vdW-DF2, though slow sticking may limit the measured ones. Against 2 measured falls of binding with coverage on Ru, the mean absolute error was 0.18 eV (41% of the mean size) in rev-vdW-DF2, 0.15 (34%) in r²SCAN+rVV10, 0.18 (40%) in optB88-vdW and 0.07 (16%) in RPBE. So rev-vdW-DF2 met our pass mark (20% in the layers, and 0.2 eV and 50% in the falls). No measured case was of a large ligand, or on Mo or a compound.", "For 42 random fragments and faces, a search twice as long from another seed differed by 0.010 eV a copy on average over 216 counts (4% of their mean change with coverage), and 0.24 at worst, where no atom of the slab had moved by over 0.8 Å. Where one had, it was 0.037 eV a copy on average over 69 counts (11% of their mean change with coverage), and 0.23 at worst.", "In 54 random cases with no spin in the narrower cells, VASP's r²SCAN+rVV10 gave the changes in a copy's mean energy with coverage within 0.011 eV of this program's on average (2.4% of their mean size), and 0.05 eV at worst."], "search": "At each count the learned potential PET-MAD began 64 to 96 relaxations, of ordered and random arrangements and of changes to the lowest. Another learned potential also ranked the lowest, with short anneals. DFT relaxed up to 4 of each count, and a lower one may exist.", "reaction": "½ F2(g) → F*", "how_to_read": "A further copy's energy is the mean for those added since the row before. Structures have z from the clean slab's highest atom. Only the last listed copy vibrates, with everything else still, and it needn't be a typical one.", "clean_face_in_rev-vdW-DF2": {"sides_Å": [[11.78, 0.0], [-5.89, 10.2]], "repeats_of_its_smallest_cell": 7, "work_function_eV": 4.27, "highest_atoms_Å": "Mo 2.52 6.31 -1.44; Mo 5.88 3.40 -1.44; Mo 9.25 0.48 -1.44; Mo -1.69 4.86 -1.44; Mo 1.68 1.94 -1.44; Mo -0.85 9.23 -1.44; Mo 6.72 7.77 -1.44; Mo -0.01 6.80 -0.72; Mo 3.36 3.88 -0.72; Mo 6.73 0.97 -0.72; Mo 7.57 5.34 -0.72; Mo -0.85 2.43 -0.72; Mo -3.37 9.71 -0.72; Mo 4.20 8.26 -0.72; Mo 1.67 8.74 0.00; Mo 5.04 5.83 0.00; Mo 8.41 2.91 0.00; Mo -2.53 7.28 0.00; Mo 0.83 4.37 0.00; Mo 4.20 1.45 0.00; Mo -0.01 0.00 0.00"}, "layers": [{"copies": 1, "per_nm²": 0.8, "each_further_copy_eV": {"rev-vdW-DF2": -4.19, "r²SCAN+rVV10": -4.37, "optB88-vdW": -4.25, "RPBE": -4.04, "range": "0.33 eV, 8% of their mean size (0.18 eV without RPBE)", "signs": "agree"}, "in_rev-vdW-DF2": {"copies_by_their_bonds": {"F to 1 Mo": 1}, "bonds_to_the_slab_Å": {"F–Mo": "1.89"}, "mean_bader_charge_e": -0.65, "work_function_eV": 4.62, "largest_move_of_a_slab_atom_Å": 0.18, "the_last_copy's_wavenumbers_cm-1": "84 85 548", "structure_Å": "F -2.54 7.29 2.07"}}, {"copies": 3, "per_nm²": 2.5, "each_further_copy_eV": {"rev-vdW-DF2": -4.25, "r²SCAN+rVV10": -4.6, "optB88-vdW": -4.31, "RPBE": -3.91, "range": "0.69 eV, 16% of their mean size (0.35 eV without RPBE)", "signs": "agree"}, "mean_of_all_copies_eV": {"rev-vdW-DF2": -4.23, "r²SCAN+rVV10": -4.52, "optB88-vdW": -4.29, "RPBE": -3.95}, "in_rev-vdW-DF2": {"copies_by_their_bonds": {"F to 2 Mo": 3}, "bonds_to_the_slab_Å": {"F–Mo": "2.08 to 2.20"}, "to_the_nearest_other_copy_Å": "3.86 to 3.90", "mean_bader_charge_e": -0.72, "work_function_eV": 4.51, "largest_move_of_a_slab_atom_Å": 0.1, "the_last_copy's_wavenumbers_cm-1": "109 204 400", "structure_Å": "F 7.09 0.15 1.35; F 0.28 5.95 1.34; F -1.71 2.65 1.33"}}, {"copies": 7, "per_nm²": 5.8, "each_further_copy_eV": {"rev-vdW-DF2": -4.29, "r²SCAN+rVV10": -4.58, "optB88-vdW": -4.35, "RPBE": -4.03, "range": "0.55 eV, 13% of their mean size (0.29 eV without RPBE)", "signs": "agree"}, "mean_of_all_copies_eV": {"rev-vdW-DF2": -4.27, "r²SCAN+rVV10": -4.56, "optB88-vdW": -4.32, "RPBE": -4.0}, "in_rev-vdW-DF2": {"copies_by_their_bonds": {"F to 2 Mo": 6, "F to 1 Mo": 1}, "bonds_to_the_slab_Å": {"F–Mo": "1.88 to 2.19"}, "to_the_nearest_other_copy_Å": "3.30 to 3.83", "mean_bader_charge_e": -0.69, "work_function_eV": 5.23, "largest_move_of_a_slab_atom_Å": 0.19, "the_last_copy_is_bonded": "F to 1 Mo", "the_last_copy's_wavenumbers_cm-1": "80 81 571", "structure_Å": "F 4.62 7.45 1.31; F -0.23 3.06 1.32; F 7.21 1.73 1.32; F 3.60 3.03 1.32; F -4.23 9.94 1.32; F -0.92 6.83 1.32; F 1.68 8.74 2.07"}}, {"copies": 10, "per_nm²": 8.3, "each_further_copy_eV": {"rev-vdW-DF2": -3.97, "r²SCAN+rVV10": -4.18, "optB88-vdW": -4.02, "RPBE": -3.68, "range": "0.50 eV, 13% of their mean size (0.21 eV without RPBE)", "signs": "agree"}, "mean_of_all_copies_eV": {"rev-vdW-DF2": -4.18, "r²SCAN+rVV10": -4.44, "optB88-vdW": -4.23, "RPBE": -3.9}, "in_rev-vdW-DF2": {"copies_by_their_bonds": {"F to 2 Mo": 7, "F to 1 Mo": 3}, "bonds_to_the_slab_Å": {"F–Mo": "1.86 to 2.17"}, "to_the_nearest_other_copy_Å": "2.92 to 3.19", "mean_bader_charge_e": -0.65, "work_function_eV": 6.28, "largest_move_of_a_slab_atom_Å": 0.17, "the_last_copy_is_bonded": "F to 2 Mo", "the_last_copy's_wavenumbers_cm-1": "122 233 419", "structure_Å": "F -0.25 3.13 1.30; F 1.67 8.68 2.03; F -2.97 8.96 1.28; F 3.61 3.11 1.30; F 4.52 7.46 1.30; F 8.45 2.94 2.02; F 6.79 5.62 1.28; F -5.85 10.25 2.02; F 5.87 1.18 1.30; F -0.85 6.85 1.29"}}, {"copies": 14, "per_nm²": 11.6, "each_further_copy_eV": {"rev-vdW-DF2": -3.24, "r²SCAN+rVV10": -3.54, "optB88-vdW": -3.29, "RPBE": -2.73, "range": "0.81 eV, 25% of their mean size (0.30 eV without RPBE)", "signs": "agree"}, "mean_of_all_copies_eV": {"rev-vdW-DF2": -3.91, "r²SCAN+rVV10": -4.19, "optB88-vdW": -3.96, "RPBE": -3.57}, "in_rev-vdW-DF2": {"copies_by_their_bonds": {"F to 2 Mo": 10, "F to 1 Mo": 3, "F to 3 Mo": 1}, "bonds_to_the_slab_Å": {"F–Mo": "1.85 to 2.49"}, "to_the_nearest_other_copy_Å": "2.41 to 3.02", "mean_bader_charge_e": -0.63, "work_function_eV": 6.57, "largest_move_of_a_slab_atom_Å": 0.27, "the_last_copy_is_bonded": "F to 2 Mo", "the_last_copy's_wavenumbers_cm-1": "133 313 446", "structure_Å": "F 0.89 5.97 1.28; F 4.38 1.42 1.96; F 4.72 8.93 1.23; F -0.94 7.54 1.27; F -3.27 8.90 1.29; F 7.18 1.42 1.32; F 4.88 6.01 1.99; F 1.88 8.84 1.98; F 6.92 4.01 0.97; F 8.20 6.09 1.35; F 2.64 3.87 1.22; F -4.25 11.21 0.71; F 9.76 1.58 0.98; F -0.07 3.06 1.33"}}, {"copies": 17, "per_nm²": 14.1, "each_further_copy_eV": {"rev-vdW-DF2": -2.88, "r²SCAN+rVV10": -3.16, "optB88-vdW": -2.92, "RPBE": -2.36, "range": "0.80 eV, 28% of their mean size (0.28 eV without RPBE)", "signs": "agree"}, "mean_of_all_copies_eV": {"rev-vdW-DF2": -3.73, "r²SCAN+rVV10": -4.0, "optB88-vdW": -3.78, "RPBE": -3.35}, "in_rev-vdW-DF2": {"copies_by_their_bonds": {"F to 2 Mo": 11, "F to 1 Mo": 4, "F to 3 Mo": 1, "F to 4 Mo": 1}, "bonds_to_the_slab_Å": {"F–Mo": "1.86 to 2.46"}, "to_the_nearest_other_copy_Å": "2.36 to 2.81", "mean_bader_charge_e": -0.62, "work_function_eV": 6.99, "largest_move_of_a_slab_atom_Å": 0.35, "the_last_copy_is_bonded": "F to 1 Mo", "the_last_copy's_wavenumbers_cm-1": "90 197 588", "structure_Å": "F 0.79 5.91 1.30; F 5.28 6.16 1.93; F 4.85 8.95 1.27; F 2.55 3.98 1.26; F -0.16 9.73 0.57; F -0.99 7.46 1.28; F 5.04 3.65 0.61; F 8.00 6.41 1.33; F 9.73 1.50 0.96; F 7.11 1.56 1.32; F -0.26 3.20 1.31; F 0.71 0.69 1.78; F -3.13 9.03 1.19; F 7.37 4.13 1.18; F 3.79 1.36 1.87; F 3.04 7.29 0.87; F 1.70 9.02 2.16"}}, {"copies": 21, "per_nm²": 17.5, "mean_of_all_copies_eV": {"rev-vdW-DF2": -3.54, "r²SCAN+rVV10": -3.84, "optB88-vdW": -3.6, "RPBE": -3.13}, "in_rev-vdW-DF2": {"copies_by_their_bonds": {"F to 2 Mo": 10, "F to 3 Mo": 8, "F to 1 Mo": 3}, "bonds_to_the_slab_Å": {"F–Mo": "1.86 to 2.38"}, "to_the_nearest_other_copy_Å": "2.33 to 2.64", "mean_bader_charge_e": -0.63, "work_function_eV": 7.14, "moment_of_the_cell_μB": 1.05, "largest_move_of_a_slab_atom_Å": 0.85, "the_last_copy_is_bonded": "F to 3 Mo", "the_last_copy's_wavenumbers_cm-1": "268 356 388", "structure_Å": "F 8.73 5.24 1.19; F -0.31 7.58 1.16; F -2.60 7.72 2.18; F 0.93 4.15 2.39; F 1.63 5.81 0.44; F 2.78 2.69 1.18; F -4.36 7.25 0.43; F 2.68 7.95 1.49; F 10.08 2.91 1.17; F 0.39 1.86 1.19; F -2.22 10.28 1.31; F 6.47 4.57 1.07; F 8.42 1.24 0.57; F 6.58 -0.18 1.32; F 7.94 3.03 2.52; F 3.81 4.83 1.22; F -4.51 9.56 1.21; F 5.10 7.23 1.43; F 4.50 9.70 1.45; F 5.79 2.07 1.16; F -0.66 5.05 0.44"}}, {"copies": 24, "per_nm²": 20.0, "mean_of_all_copies_eV": {"rev-vdW-DF2": -3.46, "r²SCAN+rVV10": -3.77, "optB88-vdW": -3.53, "RPBE": -3.06}, "in_rev-vdW-DF2": {"copies_by_their_bonds": {"F to 2 Mo": 15, "F to 1 Mo": 3, "F to 3 Mo": 3, "F to 4 Mo": 3}, "bonds_to_the_slab_Å": {"F–Mo": "1.87 to 2.52"}, "to_the_nearest_other_copy_Å": "2.37 to 2.55", "mean_bader_charge_e": -0.62, "work_function_eV": 7.18, "moment_of_the_cell_μB": 0.94, "largest_move_of_a_slab_atom_Å": 1.55, "the_last_copy_is_bonded": "F to 2 Mo", "the_last_copy's_wavenumbers_cm-1": "249 421 493", "structure_Å": "F 8.67 5.13 2.46; F 0.28 7.82 1.18; F -2.63 7.67 2.57; F 1.21 4.26 2.56; F 1.43 5.75 0.47; F -1.84 8.23 0.19; F 1.28 3.33 0.17; F -4.02 7.13 0.46; F 2.88 7.75 1.22; F 8.13 2.64 2.56; F -0.11 1.67 1.18; F -2.40 10.30 1.31; F 3.64 5.11 1.26; F 6.55 5.08 1.18; F 9.31 1.68 0.46; F 7.64 0.11 1.27; F 7.27 3.03 0.17; F 3.35 2.75 1.30; F -4.57 9.35 1.26; F 5.30 7.37 1.23; F 4.43 9.65 1.23; F 5.74 1.54 1.30; F -1.21 3.48 2.50; F -0.73 5.96 2.51"}}, {"copies": 26, "per_nm²": 21.6, "mean_of_all_copies_eV": {"rev-vdW-DF2": -3.32, "r²SCAN+rVV10": -3.61, "optB88-vdW": -3.39, "RPBE": -2.9}, "in_rev-vdW-DF2": {"copies_by_their_bonds": {"F to 2 Mo": 13, "F to 3 Mo": 6, "F to 1 Mo": 5, "F to 4 Mo": 2}, "bonds_to_the_slab_Å": {"F–Mo": "1.87 to 2.56"}, "to_the_nearest_other_copy_Å": "2.20 to 2.53", "copies_under_a_slab_atom": 1, "mean_bader_charge_e": -0.62, "work_function_eV": 7.27, "moment_of_the_cell_μB": 0.13, "largest_move_of_a_slab_atom_Å": 1.71, "the_last_copy_is_bonded": "F to 1 Mo", "the_last_copy's_wavenumbers_cm-1": "174 272 551", "structure_Å": "F 8.88 1.49 0.38; F 0.21 10.34 1.05; F 4.25 9.54 1.02; F 5.16 2.19 1.93; F 7.98 2.51 2.55; F 2.76 7.29 0.57; F 0.20 7.63 1.28; F 6.95 2.90 0.30; F -0.46 1.51 1.36; F -2.35 10.22 1.55; F 5.15 7.36 1.17; F -1.85 8.15 0.30; F -1.47 3.41 2.52; F 1.24 5.55 0.58; F 6.51 5.07 1.19; F 8.55 5.05 2.51; F -0.83 5.78 2.71; F -2.58 7.58 2.68; F 1.67 1.05 0.18; F 0.80 3.23 -0.03; F -4.65 9.25 1.35; F 1.02 3.92 2.51; F -3.98 7.05 0.56; F 3.04 2.64 0.85; F 3.74 4.91 1.23; F 2.11 9.28 1.96"}}], "denser_layers": "With 28 copies DFT's relaxations left no such layer: one of the slab's atoms left its site (3 starts). So the last row is where the search ended, and a real layer may saturate before or after it.", "lower_structures": ["In rev-vdW-DF2, with 26 in the cell, a start in which one of the slab's atoms left its site ended 1.65 eV a cell lower, so that layer is at best metastable."], "whether_the_methods_agree_on_further_copies": {"margin_eV": 0.05, "on_each_member's_sign": {"agree": 6, "disagree": 0}, "on_each_pair's_order": {"agree": 12, "disagree": 1, "too_close_to_tell": 2}}, "doubts": ["Some of these results are doubtful; see the notes after them."], "notes_on_the_results": {"doubts": ["With 21, 24, 26 in the cell, atoms of the slab move by up to 1.7 Å, which the listed structures don't show. So those energies include a lifting of atoms or a rebuilding of the face, which wasn't searched for itself. They can lie several eV a cell above the lowest, so no further copy's energy is listed between such a row and the next."]}, "run_times": ["a search for a fragment's layers with the learned potential PET-MAD (112 atoms): 3,648 s on 16 vCPUs (Intel Xeon).", "anneals by molecular dynamics, and relaxations with a learned potential, and not DFT, 10 runs (85 to 112 atoms): 90 to 182 s each on one shared H100.", "relaxations with a learned potential, and not DFT, 10 runs (85 to 112 atoms): 1 to 4 s each on one shared H100.", "rev-vdW-DF2 relaxation of a slab in our DFT code, 40 runs (84 to 112 atoms): 62 to 1,180 s each on 16 vCPUs (AMD EPYC, Intel Xeon).", "rev-vdW-DF2 single point on a slab in our DFT code, with a search for lower electronic states, 11 runs (84 to 110 atoms): 55 to 4,585 s each on 16 vCPUs (AMD EPYC, Intel Xeon).", "r²SCAN+rVV10 single point on a slab in our DFT code, with a search for lower electronic states, 7 runs (84 to 101 atoms): 183 to 277 s each on 16 vCPUs (AMD EPYC).", "optB88-vdW single point on a slab in our DFT code, with a search for lower electronic states, 7 runs (84 to 101 atoms): 74 to 155 s each on 16 vCPUs (AMD EPYC, Intel Xeon).", "RPBE single point on a slab in our DFT code, with a search for lower electronic states, 7 runs (84 to 101 atoms): 60 to 295 s each on 16 vCPUs (AMD EPYC, Intel Xeon).", "rev-vdW-DF2 force constants of an adsorbate by finite differences in our DFT code, 9 runs (85 to 110 atoms): 106 to 405 s each on 16 vCPUs (AMD EPYC, Intel Xeon).", "rev-vdW-DF2 single point on a slab in our DFT code, with a search for lower electronic states, 2 runs (105 to 108 atoms): 365 to 996 s each on 32 vCPUs (Intel Xeon).", "r²SCAN+rVV10 single point on a slab in our DFT code, with a search for lower electronic states, 3 runs (105 to 110 atoms): 840 to 1,285 s each on 32 vCPUs (AMD EPYC, Intel Xeon).", "optB88-vdW single point on a slab in our DFT code, with a search for lower electronic states, 3 runs (105 to 110 atoms): 223 to 421 s each on 32 vCPUs (AMD EPYC, Intel Xeon).", "RPBE single point on a slab in our DFT code, with a search for lower electronic states, 3 runs (105 to 110 atoms): 233 to 477 s each on 32 vCPUs (AMD EPYC, Intel Xeon)."]}